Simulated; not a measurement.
{"formula": "La2Mn3Cu9As7", "space_group": "P-6", "property": "optical response and colour of a metal", "method": {"name": "r²SCAN", "program": "dft", "known_error": "In our tests on 21 metals, its reflectance near 633 nm missed the measured one by 4 percentage points in the median, but by 19 to 28 in copper, TiN and AuAl₂, and in an earlier test by 38 in VN."}, "notes": ["The spectrum is that of independent particles, without local fields or spin–orbit coupling. The free electrons' damping isn't calculated, but taken as 0.1 eV. The transitions between bands are smeared by 0.1 eV, and their lifetimes, which would smooth peaks and dips, are left out.", "A reflectance is a flat surface's at normal incidence, and the colour is that of its mirror reflection in daylight. They and ε are means over polarisations. The film is free-standing and has that mean ε, and the sunlight is AM1.5G. The sphere is far smaller than the wavelength, and a value for a range is a mean over photon energy.", "The remaining notes are on the crystal's structure and ground state.", "r²SCAN can give a metal moments that are too large, or that the real one lacks, and can choose the wrong order."], "caution": "Some of these results are doubtful; see the notes after them.", "structure": {"cell": {"a": 9.901, "c": 4.03}, "sites": [["La", "1a", 0, 0, 0], ["La", "1d", "1/3", "2/3", 0.5], ["Mn", "3j", 0.4479, 0.2138, 0], ["Cu", "3j", 0.0819, 0.6974, 0], ["Cu", "3k", 0.0276, 0.2783, 0.5], ["Cu", "3k", 0.508, 0.4574, 0.5], ["As", "1f", "2/3", "1/3", 0.5], ["As", "3j", 0.0806, 0.4441, 0], ["As", "3k", 0.2483, 0.2201, 0.5]], "relaxed_in": "r²SCAN", "starting_structure": "a measured one from the Crystallography Open Database"}, "values": {"unscreened_plasma_energy_of_free_electrons_eV": null, "polarisation_of_plasmon_and_onset": "none, as they are those of the mean ε", "lowest_plasmon_eV": null, "interband_onset_eV": null, "reflectance_percent": {"450 nm": 50, "550 nm": 53, "633 nm": 52, "650 nm": 52}, "permittivity_at_633_nm": {"ε1": 12, "ε2": 25}, "interband_ε2": {"0.5 eV": 11, "0.75 eV": 11, "1 eV": 13, "1.25 eV": 19, "1.5 eV": 22, "2 eV": 25, "3 eV": 16, "5 eV": 8.2}, "colour_CIELAB": {"L*": 77, "a*": -1, "b*": 2, "C*": 2}, "sunlight_absorbed_by_an_opaque_piece_percent": 50, "daylight_through_a_10_nm_film_percent": 19, "width_of_hyperbolic_range_eV": 0.0, "absorption_of_a_small_sphere_in_water_um2_per_um3": {"400 to 700 nm": 12, "700 to 1350 nm": 2.7}, "mean_interband_ε2_from_800_to_2500_nm": 15}, "ground_state": {"method": "r²SCAN", "program": "dft", "energy_above_hull_meV_per_atom": 24, "magnetic_order": "ferrimagnetic", "kind_of_order_is_decided_in_this_method": false}, "notes_on_the_results": {"notes": ["In this method it is a semimetal, whose few free carriers depend on how the Fermi level is smeared. Their plasma energy comes out about 1.1 eV (0.8 across c and 1.5 along c), which is too rough to count as a value, and the plasmon gets none either.", "Up to 8 eV, the mean ε₂ of the transitions between bands has a local peak of 25 at 2.0 eV. It is already over 1 at 0.3 eV, the lowest energy that is looked at, so no onset is given.", "The absorption of a small sphere of it in water has no strong, clear peak between 0.5 and 5 eV, but rises to 48 μm² per μm³ by 5 eV. The sphere's plasmon needs ε₁ near −3.5 and a small ε₂.", "From 2.98 eV to 4.53 eV, ε₁ is negative for one polarisation and positive for another, and that is the widest of several such stretches. But to count as hyperbolic it has to be larger in size than ε₂ in both, and no such range is 0.05 eV wide. Within that stretch it comes nearest at 3.92 eV, where ε is 0.73 + 10i across c and −0.87 + 11i along c.", "r²SCAN puts the filled d bands of Cu too high, so any transitions from them begin too low, in a true metal by some tenths of an eV. These are the figures of the magnetic order that is given, and can change much with that order. The plasma energy and colour can be far off if the moments are false. Its magnetic order, with its orbitals, has less symmetry than the structure, and so adds to any difference between polarisations. Domains, or warmth, would average that part out. r²SCAN misplaces the f levels of La, so the transitions from or to them are unreliable.", "The remaining notes are on the crystal's structure and ground state.", "The magnetic order is undecided, since the lowest states are too close to rank with confidence.", "A non-collinear magnetic order, of which none was calculated, is likely to be lower.", "In its magnetic order, a distortion shifts atoms by up to 0.03 Å, which is averaged out in the structure that is given."]}, "run_times": {"this_property": ["r²SCAN single point with independent-particle optics (21 atoms, 432 k-points, 141 empty bands, spin-polarised): 5.5 h on 16 vCPUs (AMD EPYC)."]}}